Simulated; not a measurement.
{"formula": "Sc2MgPd4Al", "space_group": "P4/mmm", "property": "electric field gradients and quadrupole couplings", "method": {"name": "r²SCAN", "program": "our DFT code", "known_error": "In our tests on 74 crystals, 83 quadrupole couplings of various elements lay typically 10% from the measured ones, and within 25% four times in five, though small ones can be far off."}, "notes": ["The gradients are for atoms at rest. Vzz is the tensor's principal value of largest size. A coupling is the size of eQVzz/h, for the isotope's tabulated quadrupole moment Q (Stone, IAEA, INDC(NDS)-0833, 2021). A site's number counts its element's sites in the structure's order.", "The gradient at Pd is what is left of large parts that cancel. In our repeats of gradients over 0.3 × 10²¹ V/m² that passed our other checks, our DFT code's and VASP's sizes differed by over a quarter at 3 of 36 sites of Pd and 12 of 55 of Pt."], "caution": "Some of these results are doubtful; see the notes after them.", "structure": {"cell": {"a": 4.531, "c": 6.386}, "sites": [["Sc", "1a", 0, 0, 0], ["Sc", "1d", 0.5, 0.5, 0.5], ["Mg", "1b", 0, 0, 0.5], ["Pd", "4i", 0, 0.5, 0.2416], ["Al", "1c", 0.5, 0.5, 0]], "relaxed_in": "r²SCAN", "starting_structure": "a calculated one from the Open Quantum Materials Database"}, "values": {"sites": {"Sc1": {"Vzz_1e21_V_per_m2": 0.28, "asymmetry": 0.0, "isotope": "45Sc", "quadrupole_coupling_size_MHz": 1.48, "highest_NQR_line_MHz": 0.317}, "Sc2": {"Vzz_1e21_V_per_m2": 0.07, "asymmetry": 0.0, "isotope": "45Sc", "quadrupole_coupling_size_MHz": 0.361, "highest_NQR_line_MHz": 0.077}, "Mg": {"Vzz_1e21_V_per_m2": 0.07, "asymmetry": 0.0, "isotope": "25Mg", "quadrupole_coupling_size_MHz": 0.338, "highest_NQR_line_MHz": 0.101}, "Pd": {"Vzz_1e21_V_per_m2": 2.21, "asymmetry": 0.74, "isotope": "105Pd", "quadrupole_coupling_size_MHz": 35.3, "highest_NQR_line_MHz": 9.75}, "Al": {"Vzz_1e21_V_per_m2": 0.11, "asymmetry": 0.0, "Vzz_axis": "along c", "isotope": "27Al", "quadrupole_coupling_size_MHz": 0.395, "highest_NQR_line_MHz": 0.118}}}, "ground_state": {"method": "r²SCAN", "program": "our DFT code", "energy_above_hull_meV_per_atom": 3, "magnetic_order": "none"}, "notes_on_the_results": {"notes": ["At Al, a coarser mesh of k-points changes the gradient by 14%.", "By Löwdin's projections, Al's p orbital along the axis of Vzz holds 0.87 electrons, and the two across it 0.88 each on average. These counts move charge from anions to cations, so they compare only between sites with like neighbours, and to about 0.03 electron. In our tests an imbalance of under 0.2 electron followed the gradient poorly.", "At Sc1, Sc2, Mg and Pd, a coarser mesh of k-points may change the gradient by up to a quarter, or by 0.04 × 10²¹ V/m² where it is small."]}, "run_times": {"this_property": ["Our DFT code, r²SCAN single point with electric field gradients (8 atoms, 2,916 k-points): 13 s on 16 vCPUs (AMD EPYC).", "Our DFT code, r²SCAN single point with electric field gradients (8 atoms, 1,372 k-points): 22 s on 4 vCPUs (AMD EPYC).", "Our DFT code, r²SCAN single point (8 atoms, 640 k-points): 19 s on 4 vCPUs (AMD EPYC).", "Together these used 6.2 vCPU-minutes."]}}